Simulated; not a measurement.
{"formula": "GaSn2Bi", "space_group": "P4/mmm", "property": "electric field gradients and quadrupole couplings", "method": {"name": "r²SCAN+rVV10", "program": "dft", "known_error": "In our tests on 74 crystals, 83 quadrupole couplings of various elements lay typically 10% from the measured ones, and within 25% four times in five, though small ones can be far off."}, "notes": ["The gradients are for atoms at rest. Vzz is the tensor's principal value of largest size. A coupling is the size of eQVzz/h, for the isotope's tabulated quadrupole moment Q (Stone, IAEA, INDC(NDS)-0833, 2021, and for Bi arXiv:2503.19488). The gradients are calculated with harder PAW data than usual, which can change the gradients at elements other than Bi by about a tenth.", "Spin–orbit coupling is left out, which can move the gradients at and beside Sn and Bi. In our tests it moved some heavy elements' by next to nothing, and Bi's in Bi₂Se₃ by over half."], "caution": "Some of these results are doubtful; see the notes after them.", "structure": {"cell": {"a": 4.634, "c": 4.897}, "sites": [["Ga", "1a", 0, 0, 0], ["Sn", "2e", 0, 0.5, 0.5], ["Bi", "1c", 0.5, 0.5, 0]], "relaxed_in": "r²SCAN+rVV10", "starting_structure": "a calculated one from the Alexandria database"}, "values": {"sites": {"Ga": {"Vzz_1e21_V_per_m2": 0.58, "asymmetry": 0.0, "isotope": "69Ga", "quadrupole_coupling_size_MHz": 2.41, "highest_NQR_line_MHz": 1.2}, "Sn": {"Vzz_1e21_V_per_m2": 3.1, "asymmetry": 0.81}, "Bi": {"Vzz_1e21_V_per_m2": 10.9, "asymmetry": 0.0, "Vzz_axis": "along c", "isotope": "209Bi", "quadrupole_coupling_size_MHz": 111, "highest_NQR_line_MHz": 18.6}}}, "ground_state": {"method": "r²SCAN+rVV10", "program": "dft", "energy_above_hull_meV_per_atom": 208, "magnetic_order": "none"}, "notes_on_the_results": {"notes": ["By Löwdin's projections, Bi's p orbital along the axis of Vzz holds 0.96 electrons, and the two across it 1.00 each on average. These counts move charge from anions to cations, so they compare only between sites with like neighbours, and to about 0.03 electron. In our tests an imbalance of under 0.2 electron followed the gradient poorly.", "At Ga and Sn, a coarser mesh of k-points may change the gradient by up to a quarter, or by 0.04 × 10²¹ V/m² where it is small.", "Where the asymmetry is near 1, Vzz's sign and axis say little.", "The remaining notes are on the crystal's structure and ground state.", "The crystal's relaxation moved far from the starting structure."]}, "run_times": {"this_property": ["r²SCAN+rVV10 single point with electric field gradients, 2 runs (4 atoms, 800 eV cutoff): 23 s (3,718 k-points) and 39 s (9,248 k-points) on 16 vCPUs (AMD EPYC).", "r²SCAN+rVV10 single point (4 atoms, 2,016 k-points): 22 s on 4 vCPUs (AMD EPYC).", "Together these used 18 vCPU-minutes."]}}